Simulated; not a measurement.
{"formula": "Cs2PuCl6", "space_group": "P-3m1", "property": "lattice thermal conductivity", "of": {"temperature_K": 300}, "method": {"name": "harmonic phonons by finite displacements in r²SCAN+rVV10", "program": "The DFT code for the forces and phonopy 4.13 for the interpolation, with our own scripts for the force constants and sums"}, "notes": ["Its magnetic state has less symmetry than its space group, as has any distortion that comes with it, which can split modes, and where it makes two kinds of one named point, the softer is listed.", "The vibrations are calculated without spin–orbit coupling, which can shift them with such heavy atoms.", "We haven't tested the vibrations of any compound of Np, Pu, Am or Cm against measurement.", "The remaining notes are on the crystal's structure and ground state.", "A partly filled 5f shell has several states in r²SCAN, and a calculation can end in one that is up to 0.1 eV per atom above the lowest, with another gap and another ranking of the magnetic orders.", "r²SCAN puts the filled 5f levels of plutonium too high and the empty ones too low, so the real gap may be much wider than r²SCAN's, as it was by 1.5 to 2 eV in our tests of three dioxides.", "r²SCAN+rVV10 can choose the wrong magnetic order, or give one to a crystal that really has none."], "caution": "Some of these results are doubtful; see the notes after them.", "structure": {"cell": {"a": 7.413, "c": 5.943}, "sites": [["Cs", "2d", "1/3", "2/3", 0.2638], ["Pu", "1a", 0, 0, 0], ["Cl", "6i", 0.1691, 0.8309, 0.7602]], "relaxed_in": "r²SCAN+rVV10", "starting_structure": "a measured one from the Crystallography Open Database"}, "values": {"conductivity_W_per_m_K": null}, "ground_state": {"method": "r²SCAN+rVV10", "program": "dft", "energy_above_hull_meV_per_atom": 0, "magnetic_order": "ferromagnetic", "kind_of_order_is_decided_in_this_method": false}, "notes_on_the_results": {"notes": ["No conductivity was calculated, since the Boltzmann equation needs every phonon to be real.", "Harmonic force constants are symmetric, but those from this crystal's frozen waves depart from that by up to 2.8 eV/Å², where under 0.01 is usual. So the waves' forces are unsound, perhaps because the electrons didn't keep one state as the atoms moved, and they don't show whether the crystal would distort. None of the spectrum's numbers counts as a value.", "There are imaginary modes at 6 of the 6 wavevectors that were calculated. The lowest calculated mode is 533i cm⁻¹ at L. It has 100% of its kinetic energy on Cl, and moves the atoms mostly perpendicular to c. Cl moves furthest.", "In a magnet with a gap, an imaginary mode of over half the spectrum's highest frequency may mean that the electrons' calculated state is itself unstable, or nearly so, to another order of charges or orbitals. Its size may then be far off, and it needn't show that the real crystal distorts.", "The remaining notes are on the crystal's structure and ground state.", "The ground state's moments on plutonium are the spins alone, without the orbital moments that spin–orbit coupling brings. The real moments on plutonium, and their order, may be quite different, or they may vanish.", "The magnetic order is undecided, since an order that lay near or below parallel spins in rougher runs has no final run on this structure.", "A distortion to a lower symmetry strains the crystal by up to 0.6% and shifts atoms by up to 0.02 Å, which is averaged out in the structure that is given."], "on_the_method": {"known_error": "This calculation's forces are unsound, so the errors that the method had in our tests don't apply to it."}}, "run_times": {"this_property": ["r²SCAN+rVV10 single point, 76 runs (spin-polarised): from 97 s (9 atoms, 128 k-points) to 37 min (18 atoms, 64 k-points) on 16 vCPUs, summing to 28 h.", "PBEsol+U single point, 5 runs (spin-polarised): from 17 s (18 atoms, 12 k-points, light settings) to 42 s (18 atoms, 16 k-points) on 4 vCPUs (AMD EPYC), summing to 2.6 min.", "PBEsol+U single point (18 atoms, 72 k-points, spin-polarised): 30 s on 16 vCPUs (AMD EPYC).", "PBEsol+U search for the lowest filling of the orbitals, 2 runs (18 atoms, 4 k-points, spin-polarised, light settings): 11 s to 2.3 min each on 4 vCPUs (AMD EPYC).", "PBEsol+U relaxation (18 atoms, 16 k-points, spin-polarised, 6 steps): 72 s on 16 vCPUs (AMD EPYC).", "PBEsol+U single point with band energies, 2 runs (9 atoms, 126 k-points, spin-polarised): 13 s (bands at 51 k-points) and 17 s (bands at 78 k-points) on 16 vCPUs (AMD EPYC).", "PBEsol+U single point with band energies (9 atoms, 126 k-points, bands at 15 k-points, spin-polarised): 33 s on 4 vCPUs (AMD EPYC).", "PBEsol+U DFPT permittivity and Born charges with their ground state (9 atoms, 50 k-points, spin-polarised): 60 s on 16 vCPUs (AMD EPYC).", "phonopy, phonon spectrum and thermal properties from given force constants (9 atoms): 2 s on 4 vCPUs (AMD EPYC).", "phonopy, phonon density of states from given force constants (9 atoms): 2 s on 4 vCPUs (AMD EPYC).", "Together these used 445 vCPU-hours."]}}